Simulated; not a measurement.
{"formula": "PbGaNpO5", "space_group": "C2/c", "property": "band gap", "method": {"name": "HSE06, without phonons or spin–orbit coupling", "program": "dft", "known_error": "We have no test on such magnets, and in our tests on four magnetic dioxides of actinides HSE06 missed the measured gap by 0.3 eV on average."}, "notes": ["The least direct gap is taken within one spin.", "Spin–orbit coupling, which is left out, splits a partly filled f shell, and may change this gap markedly.", "Coordinates of k are in the reciprocal axes of the conventional cell.", "The remaining notes are on the crystal's structure and ground state.", "A partly filled 5f shell has several states in r²SCAN, and a calculation can end in one that is up to 0.1 eV per atom above the lowest, with another gap and another ranking of the magnetic orders.", "The ground state's moments on neptunium are the spins alone, without the orbital moments that spin–orbit coupling brings. The real moments on neptunium, and their order, may be quite different, or they may vanish.", "r²SCAN puts the filled 5f levels of neptunium too high and the empty ones too low, so the real gap may be much wider than r²SCAN's, as it was by 1.5 to 2 eV in our tests of three dioxides.", "r²SCAN can choose the wrong magnetic order, or give one to a crystal that really has none."], "caution": "The crystal's structure or ground state is in some doubt; see the notes after the results.", "values": {"band_gap_eV": 2.9, "gap_type": "indirect", "valence_top_at": "zone-boundary point k = (0, 1, 0)", "conduction_bottom_at": "zone-boundary point k = (0.5, 0.5, 0)", "least_direct_gap_eV": 2.95, "least_direct_gap_at": "zone-boundary point k = (0, 1, 0)", "band_gap_with_spin_orbit_eV": null}, "structure": {"cell": {"a": 7.076, "b": 9.765, "c": 7.887, "beta": 114.38}, "sites": [["Pb", "4e", 0, 0.3222, 0.25], ["Ga", "4e", 0, 0.6846, 0.25], ["Np", "4a", 0, 0, 0], ["O", "4e", 0, 0.0795, 0.25], ["O", "8f", 0.1048, 0.2105, 0.6142], ["O", "8f", 0.1958, 0.4367, 0.9105]], "relaxed_in": "r²SCAN", "starting_structure": "a calculated one from the Alexandria database"}, "ground_state": {"method": "r²SCAN", "program": "dft", "energy_above_hull_meV_per_atom": 63, "band_gap_eV": 0.92, "band_gap_with_spin_orbit_eV": 0.76, "magnetic_order": "ferromagnetic", "kind_of_order_is_decided_in_this_method": false}, "notes_on_the_results": {"notes": ["Both edges belong to the majority spin.", "HSE06 with spin–orbit coupling isn't set up here for magnets. The change that the coupling makes in r²SCAN would leave a gap of 2.74 eV, but what it does to this partly filled shell there needn't hold in HSE06.", "The remaining notes are on the crystal's structure and ground state.", "The magnetic order is undecided, since the lowest states are too close to rank with confidence.", "The gap depends on the order: in r²SCAN and on the same k-points, another state, with opposed spins and no net moment, has a gap that is 0.07 eV wider."]}, "run_times": {"this_property": ["HSE06 single point with band energies, 2 runs (16 atoms, 30 k-points, bands at 4 k-points, spin-polarised): 3.1 to 6.8 min each on 16 vCPUs.", "PBEsol+U single point, 2 runs (16 atoms, 12 k-points, spin-polarised): 22 to 52 s each on 4 vCPUs (Intel Xeon).", "PBEsol+U search for the lowest filling of the orbitals (16 atoms, 12 k-points, spin-polarised, light settings): 97 s on 4 vCPUs (Intel Xeon).", "Together these used 2.8 vCPU-hours."]}}